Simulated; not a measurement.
{"formula": "SmCo4B", "space_group": "P6/mmm", "property": "magnetic moments under pressure", "method": {"name": "r²SCAN, from cells of slightly less and more volume with the shape and atoms relaxed, at 0 K", "program": "our DFT code", "known_error": "In our tests of r²SCAN on three strongly magnetic metals, the net moment's fall with pressure was within 12% of the measured one in two of them, but three times too small in YFe₂, and in 29 crystals whose d ln m/d ln V was 1 or more, another meta-GGA found no magnetic order in half, and typically differed by a factor of two in the rest; none of those tests used our PAW files with 4f in the core."}, "notes": ["The remaining notes are on the crystal's structure and ground state.", "Sm is calculated as trivalent, with its 4f electrons held in the core, so their moment and levels are left out. Its PAW file is pslibrary's, regenerated with an added f projector that was set by agreement with VASP.", "r²SCAN puts the magnetic metals Cr, Fe and Co too low in energy beside many of their compounds, so one that has been made can seem unstable, most of all where that element is among its competing phases.", "r²SCAN can give a metal moments that are too large, or that the real one lacks, and can choose the wrong order."], "caution": "The crystal's structure or ground state is in some doubt; see the notes after the results.", "structure": {"cell": {"a": 5.067, "c": 6.77}, "sites": [["Sm", "1a", 0, 0, 0], ["Sm", "1b", 0, 0, 0.5], ["Co", "2c", "1/3", "2/3", 0], ["Co", "6i", 0.5, 0, 0.2867], ["B", "2d", "1/3", "2/3", 0.5]], "relaxed_in": "r²SCAN", "starting_structure": "a calculated one from the Materials Project"}, "values": {"log_moment_slope_with_log_volume": 1.36, "hydrostatic_bulk_modulus_GPa": 159}, "ground_state": {"method": "r²SCAN", "program": "our DFT code", "energy_above_hull_meV_per_atom": 60, "magnetic_order_without_4f_moments": "ferromagnetic", "kind_of_order_is_decided_in_this_method": false}, "notes_on_the_results": {"notes": ["With 2% less and more volume (steps of 0.02 in ln V), and the shape and atoms relaxed, in the same magnetic order, the pressure changes by +3.33 and −3.02 GPa, which is a bulk modulus of 159 GPa. Each 1% of volume changes a by 0.36% and c by 0.28%.", "The integral of the spin density's size, which is 1.06 μB per atom, changes by −2.63% when squeezed and by +2.83% when stretched, so d ln m/d ln V is 1.36. The net moment changes by −0.085 and +0.098 μB per formula unit.", "The remaining notes are on the crystal's structure and ground state.", "The magnetic order is undecided, since no other order was obtained on this structure.", "A distortion to a lower symmetry strains the crystal by up to 1.4% and shifts atoms by up to 0.03 Å, which is averaged out in the structure that is given."]}, "run_times": {"this_property": ["Our DFT code, r²SCAN relaxation in a fixed cell, 8 runs (12 atoms, 600 k-points, spin-polarised): from 36 s (2 steps) to 76 s (4 steps) on 16 vCPUs, summing to 6.9 min."]}}